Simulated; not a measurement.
{"material": "amorphous In₆₃Ga₂₉Sn₈ oxide", "family": "amorphous oxide semiconductors", "design": {"base": "In", "second": "Ga", "second_percent": 29, "third": "Sn", "third_percent": 8, "fourth": null, "fourth_percent": 0}, "nominal_atomic_percent": {"Ga": 11.42, "In": 24.8, "O": 60.63, "Sn": 3.15}, "method": "One cell of this glass, which learned potentials quenched from the melt and DFT then relaxed. One cell's values scatter about the glass's. Springs kept the hot anions from pairing. So fast a quench leaves more disorder than a real glass has, and the composition may really crystallise or unmix. VASP then calculated the cells in r²SCAN+rVV10 at one k-point, without spin. A learned potential proposes how the ions follow a strain or a field, and directions in which it slides are pinned. That can leave one cell's modulus a fifth too high. The moduli are Voigt's averages, an upper bound. Neighbours are counted within 1.32 times the cation's usual distance to its three nearest anions, and their means are over the cations. The mean bond length averages each kind of bond's median. The formation energy is from the elements' crystals and molecules, with no correction. The electrons' responses are plain r²SCAN's. The spectrum is of independent electrons on a finer mesh, with the empty bands raised by HSE06's shift. Tauc's line is fitted where α is 30,000 to 200,000 per cm, and no gap is given where it ends well below the cells' lowest transitions. The index is at 633 nm, from ε∞ in a finite field, with that spectrum's dispersion.", "check_against_measurements": {"summary": "Against measurements on dense films and bulk glasses of oxides and oxynitrides, this method's mean error, and its root-mean-square error in a change, were: density 1% low and 5% (45 cases); Young's modulus 18% low and 21% (29 cases); index 1% high and 3% (34 cases); dielectric constant κ 3% low and 37% (76 cases); Tauc gap 13% low and 23% (31 cases, and 1 with no value). Over amorphous materials of all sorts, they were 1% high and 2% for 50 bond lengths, and 1% high and 13% for 53 coordination numbers. No formation energy or thermal conductivity was compared.", "properties": {"density": {"bar": "met", "least_change_taken_as_resolved": "12%"}, "Young's modulus": {"bar": "missed, with an error in a change of 21% (23% among films), against a bar of 11% and 64% for predicting no change", "least_change_taken_as_resolved": "26%"}, "refractive index": {"bar": "missed, with an error in a change of 4.1% among films, against a bar of 3.5% and 19% for predicting no change", "least_change_taken_as_resolved": "7%"}, "dielectric constant κ": {"bar": "missed, with an error in a change of 37% (45% among films), against a bar of 15% and 90% for predicting no change", "least_change_taken_as_resolved": "57%"}, "mean bond length": {"bar": "missed, with an error in a change of 2.7% among films, against a bar of 2% and 22% for predicting no change", "least_change_taken_as_resolved": "4%"}, "mean coordination number": {"bar": "missed, with an error in a change of 13% (15% among films), against a bar of 10% and 69% for predicting no change", "least_change_taken_as_resolved": "17%"}}}, "atoms_in_the_cell": {"Ga": 12, "In": 24, "O": 60, "Sn": 3}, "density_g_per_cm3": 6.412, "youngs_modulus_gpa": 112.668, "mean_coordination": 5.282, "mean_bond_length_angstrom": 2.078, "formation_energy_ev_per_atom": -1.851, "bulk_modulus_gpa": 117.476, "shear_modulus_gpa": 42.036, "failures": [], "structure_from_the_learned_potential": {"cubic_cell_side_angstrom": 10.861, "positions_angstrom": {"Ga": [[6.744, 2.763, 4.731], [2.681, 6.708, 0.935], [9.969, 2.456, 5.609], [10.802, 0.179, 1.689], [6.974, 4.229, 7.679], [6.89, 4.141, 10.675], [8.659, 9.454, 10.328], [8.968, 3.111, 2.665], [8.042, 7.727, 3.54], [8.798, 1.64, 10.821], [1.871, 2.452, 6.558], [4.065, 2.665, 0.694]], "In": [[0.661, 7.926, 2.927], [9.096, 10.618, 4.459], [0.372, 10.3, 7.702], [1.781, 10.544, 4.826], [7.823, 0.769, 7.741], [1.13, 4.788, 3.713], [5.889, 4.971, 2.654], [5.504, 6.709, 8.284], [2.389, 1.123, 9.76], [0.841, 2.999, 1.053], [9.421, 5.971, 0.937], [3.078, 8.457, 9.153], [5.975, 7.558, 0.798], [4.289, 7.789, 3.497], [2.297, 4.658, 8.85], [5.608, 0.084, 10.272], [8.753, 8.581, 6.93], [4.69, 1.781, 7.479], [5.681, 9.373, 6.595], [2.284, 7.571, 5.999], [5.875, 10.5, 3.106], [3.102, 10.245, 1.443], [0.095, 7.168, 9.374], [3.677, 2.196, 3.885]], "O": [[7.326, 5.742, 0.752], [2.356, 3.247, 10.435], [1.47, 0.683, 0.748], [9.224, 9.958, 8.569], [5.429, 3.831, 0.952], [4.873, 9.114, 1.909], [10.271, 9.758, 5.906], [8.025, 2.895, 1.042], [0.606, 6.543, 4.875], [6.59, 2.609, 6.679], [5.695, 0.072, 7.993], [10.309, 4.364, 2.089], [0.736, 3.854, 7.619], [7.575, 4.007, 3.585], [4.295, 6.387, 1.792], [7.511, 0.853, 9.792], [2.309, 8.564, 4.055], [5.134, 9.286, 4.665], [5.052, 3.882, 4.386], [2.095, 6.44, 10.02], [4.767, 0.92, 1.251], [0.018, 10.026, 3.21], [8.493, 7.209, 5.26], [7.951, 3.405, 9.255], [2.947, 0.339, 3.29], [10.386, 1.859, 2.336], [9.474, 7.818, 10.653], [10.407, 2.367, 10.208], [4.149, 8.133, 7.377], [1.09, 8.976, 9.164], [5.738, 1.433, 3.996], [7.802, 9.569, 3.238], [5.794, 5.36, 6.634], [10.319, 7.153, 7.389], [4.439, 1.89, 9.672], [6.885, 9.253, 10.801], [2.372, 3.728, 5.02], [9.552, 7.215, 2.621], [2.019, 9.54, 6.616], [6.932, 8.101, 7.742], [10.353, 5.205, 9.97], [9.457, 2.033, 7.337], [1.413, 6.045, 2.107], [2.012, 8.45, 1.237], [5.957, 4.843, 9.155], [8.618, 1.836, 4.453], [8.752, 4.765, 7.219], [10.255, 4.139, 4.907], [0.667, 1.521, 5.391], [3.567, 10.223, 10.139], [4.647, 7.398, 10.068], [3.357, 1.35, 5.889], [2.773, 5.932, 7.264], [3.557, 6.336, 4.731], [9.381, 10.791, 0.572], [1.462, 1.188, 8.001], [6.442, 7.009, 3.004], [3.465, 3.456, 7.445], [2.81, 3.09, 2.131], [7.626, 10.337, 6.097]], "Sn": [[9.846, 5.86, 5.905], [3.968, 4.831, 5.926], [9.886, 3.639, 8.68]]}}, "structure_relaxed_by_dft": {"cubic_cell_side_angstrom": 10.833, "positions_angstrom": {"Ga": [[6.734, 2.759, 4.725], [2.685, 6.7, 0.907], [9.944, 2.452, 5.597], [10.781, 0.168, 1.691], [6.959, 4.218, 7.665], [6.864, 4.124, 10.661], [8.63, 9.421, 10.301], [8.946, 3.106, 2.687], [8.026, 7.708, 3.524], [8.768, 1.635, 10.801], [1.869, 2.452, 6.531], [4.028, 2.675, 0.689]], "In": [[0.667, 7.904, 2.921], [9.086, 10.593, 4.443], [0.358, 10.293, 7.684], [1.793, 10.513, 4.834], [7.795, 0.766, 7.718], [1.176, 4.766, 3.675], [5.864, 4.963, 2.666], [5.479, 6.69, 8.272], [2.385, 1.116, 9.732], [0.828, 2.992, 1.052], [9.401, 5.943, 0.933], [3.052, 8.453, 9.103], [5.953, 7.531, 0.788], [4.284, 7.77, 3.495], [2.298, 4.642, 8.824], [5.585, 0.086, 10.249], [8.738, 8.549, 6.911], [4.678, 1.764, 7.456], [5.68, 9.339, 6.575], [2.26, 7.541, 5.982], [5.877, 10.473, 3.089], [3.088, 10.22, 1.444], [0.1, 7.153, 9.345], [3.673, 2.185, 3.866]], "O": [[7.305, 5.73, 0.76], [2.355, 3.249, 10.417], [1.47, 0.701, 0.749], [9.19, 9.934, 8.543], [5.397, 3.831, 0.967], [4.859, 9.096, 1.897], [10.256, 9.715, 5.887], [7.981, 2.877, 1.067], [0.62, 6.519, 4.842], [6.58, 2.59, 6.67], [5.678, 0.056, 7.977], [10.284, 4.351, 2.078], [0.736, 3.857, 7.578], [7.561, 4.033, 3.598], [4.282, 6.362, 1.793], [7.475, 0.859, 9.768], [2.317, 8.55, 4.047], [5.128, 9.272, 4.648], [5.036, 3.863, 4.384], [2.079, 6.427, 9.968], [4.731, 0.939, 1.256], [0.022, 9.986, 3.214], [8.476, 7.176, 5.247], [7.935, 3.399, 9.239], [2.904, 0.357, 3.272], [10.355, 1.847, 2.345], [9.434, 7.777, 10.616], [10.384, 2.358, 10.183], [4.147, 8.111, 7.346], [1.063, 8.988, 9.17], [5.728, 1.428, 3.979], [7.794, 9.552, 3.21], [5.786, 5.352, 6.609], [10.331, 7.124, 7.353], [4.432, 1.897, 9.636], [6.852, 9.228, 10.772], [2.367, 3.713, 5.022], [9.534, 7.2, 2.602], [2.015, 9.504, 6.631], [6.928, 8.063, 7.744], [10.334, 5.183, 9.936], [9.447, 2.011, 7.329], [1.4, 6.031, 2.071], [1.995, 8.438, 1.223], [5.926, 4.832, 9.143], [8.582, 1.835, 4.44], [8.743, 4.739, 7.186], [10.241, 4.12, 4.861], [0.662, 1.498, 5.367], [3.557, 10.196, 10.11], [4.597, 7.371, 10.052], [3.353, 1.324, 5.866], [2.775, 5.919, 7.246], [3.528, 6.299, 4.697], [9.352, 10.753, 0.578], [1.457, 1.202, 7.977], [6.416, 6.997, 3.009], [3.466, 3.445, 7.43], [2.763, 3.125, 2.155], [7.611, 10.303, 6.066]], "Sn": [[9.84, 5.833, 5.874], [3.964, 4.818, 5.911], [9.868, 3.627, 8.657]]}}, "run_times": ["melt and quench on the learned potential PET-MAD-S 1.6, 6 runs (99 to 102 atoms): 10,693 to 14,836 s each on 4 vCPUs (AMD EPYC).", "r²SCAN+rVV10 relaxation in VASP, 6 runs (99 to 102 atoms): 2,485 to 16,372 s each on 16 vCPUs (AMD EPYC, Intel Xeon).", "r²SCAN response to a field in VASP, 4 runs (99 atoms): 1,826 to 3,543 s each on 16 vCPUs (AMD EPYC, Intel Xeon).", "r²SCAN+rVV10 force constants in VASP, 4 runs (99 atoms): 844 to 1,871 s each on 16 vCPUs (AMD EPYC, Intel Xeon).", "r²SCAN+rVV10 elastic constants in VASP, 6 runs (99 to 102 atoms): 2,558 to 3,738 s each on 16 vCPUs (AMD EPYC, Intel Xeon).", "HSE06 levels in VASP, 4 runs (99 atoms): 259 to 341 s each on 16 vCPUs (Intel Xeon).", "r²SCAN optical spectrum in VASP, 4 runs (99 atoms): 1,098 to 1,887 s each on 16 vCPUs (AMD EPYC, Intel Xeon)."]}